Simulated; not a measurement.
{"formula": "CsKHfO3", "space_group": "Cmcm", "property": "relaxed structure and formation energy", "method": {"name": "r²SCAN", "program": "dft", "known_error": "On oxides and halides in our tests, it missed measured formation enthalpies by 0.07 eV per atom and volumes by 1% on average. Its competing phases and elements may have used any of our builds. Put on one zero, their energies agreed within 0.13 meV per atom in nine of ten, but about one magnetic run in fifty ended in another state."}, "notes": ["The values with spin–orbit coupling rest on a further run, with no atom moved. All the others leave it out.", "The hull is built from a list of measured and predicted phases of these elements, in the same method. Most of those were relaxed by a learned potential and then loosely by DFT, which in a few left the potential's cell as it was.", "In our tests the cohesive energies of 22 transition metals missed by 0.4 eV per atom on average, and a compound carries its elements' errors in proportion.", "A label such as O1 counts that element's sites, in the structure's order.", "The formation energy is relative to bcc Cs, bcc K, hcp Hf and O₂ molecules.", "The gap in r²SCAN is typically 20 to 30% too narrow, by our tests."], "caution": "Some of these results are doubtful; see the notes after them.", "structure": {"cell": {"a": 6.488, "b": 12.452, "c": 5.928}, "sites": [["Cs", "4c", 0, 0.2387, 0.25], ["K", "4c", 0, 0.9172, 0.25], ["Hf", "4c", 0, 0.5498, 0.25], ["O", "4c", 0, 0.7033, 0.25], ["O", "8e", 0.2971, 0, 0]], "relaxed_in": "r²SCAN", "before_relaxation": {"source": "a calculated one, made by putting other elements into a structure from the Materials Project or the Crystallography Open Database and relaxing it with the learned potential PET-OMat", "space_group": "Cmcm", "cell": {"a": 6.605, "b": 12.555, "c": 5.969}, "sites": [["Cs", "4c", 0, 0.2439, 0.25], ["K", "4c", 0, 0.9188, 0.25], ["Hf", "4c", 0, 0.5499, 0.25], ["O", "4c", 0, 0.7032, 0.25], ["O", "8e", 0.3004, 0, 0]]}}, "values": {"formation_energy_eV_per_atom": -2.724, "energy_above_hull_meV_per_atom": 0, "cohesive_energy_eV_per_atom": 5.46, "band_gap_eV": 4.29, "gap_is_direct": false, "least_direct_gap_eV": 4.33, "density_g_per_cm3": 5.53, "volume_Å3_per_atom": 19.95, "magnetic_order": "none", "formation_energy_with_spin_orbit_eV_per_atom": -2.723, "band_gap_with_spin_orbit_eV": 4.29, "least_direct_gap_with_spin_orbit_eV": 4.32, "dimensions_of_bonding": 3, "is_polar": false, "nearest_neighbours_Å": {"Hf–O": 1.91, "K–O": 2.64, "Cs–O": 3.05}, "neighbours": {"Cs": "4 O (2 at 3.05 and 2 at 3.27 Å) [CsO₄, with angles of 92, 153 and 165°; 8 more O at 3.81 to 3.84 Å]", "K": "5 O (4 at 2.64 and 1 at 2.66 Å) [distorted KO₅ square pyramid]", "Hf": "5 O (1 at 1.91 and 4 at 2.08 Å) [HfO₅ square pyramid]", "O1": "1 Hf at 1.91 Å, 1 K at 2.66 Å and 4 Cs (2 at 3.05 and 2 at 3.27 Å)", "O2": "2 Hf at 2.08 Å (101° apart) and 2 K at 2.64 Å"}, "shortest_distances_of_other_pairs_Å": {"Hf–Hf": 3.21, "Cs–K": 3.54, "K–K": 3.61, "K–Hf": 3.64, "Cs–Hf": 3.87}, "lowest_mixture_of_other_formulas": [{"formula": "Cs2HfO3", "space_group": "Cmcm", "share_of_atoms": 0.5, "formation_energy_eV_per_atom": -2.696, "structure_is_from": "the Materials Project"}, {"formula": "K2HfO3", "space_group": "P6_3/mcm", "share_of_atoms": 0.5, "formation_energy_eV_per_atom": -2.722, "structure_is_from": "the Materials Project"}], "energy_above_that_mixture_meV_per_atom": -15}, "notes_on_the_results": {"notes": ["A learned potential took the relaxation's first steps, and DFT finished it. Its relaxation looked for no distortion of lower symmetry, except any that an order of spins or orbitals brings. A separate calculation of its harmonic phonons, in the same method, gave an imaginary mode. That may mean that the crystal would distort at 0 K. These values are for the structure as given.", "Through its 5 O, Hf shares edges with 2 Hf. That count leaves out Cs and K.", "Another structure of this formula, one from Alexandria in space group C2/c, is level with the crystal, and has nearly the same volume.", "No moments survive from a start with parallel spins.", "The band gap is indirect, from the zone-boundary point k = (0, 1, 0) to Γ. The least direct gap lies at Γ. Here k is in the reciprocal axes of the conventional cell."]}, "run_times": {"relaxation_and_ground_state": ["r²SCAN single point, 3 runs (12 atoms): from 7 s (36 k-points) to 66 s (200 k-points) on 4 vCPUs, summing to 81 s.", "r²SCAN relaxation (12 atoms, 48 k-points, 5 steps): 25 s on 4 vCPUs (Intel Xeon Platinum 8259CL).", "r²SCAN single point with band energies, 2 runs (12 atoms, 48 k-points): 6 s (bands at 8 k-points) and 25 s (bands at 63 k-points) on 4 vCPUs.", "r²SCAN+SOC single point with band energies (12 atoms, 36 k-points, bands at 10 k-points): 20 s on 4 vCPUs (Intel Xeon 6975P-C).", "Together these used 10 vCPU-minutes."]}}